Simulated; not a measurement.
{"formula": "As2S3", "space_group": "P2_1/c", "property": "sound speeds, the Debye temperature, and rough estimates of the thermal conductivity", "method": {"name": "Christoffel's equation for sound, starting from the crystal as relaxed in SCAN", "program": "VASP 6.6.1", "run_in": "SCAN", "by_quantity": ["Debye temperature, longitudinal speed of sound, transverse speed of sound: SCAN, from the elastic constants"], "in_general": "The elastic constants, from strained cells in the ground state's own method, give the speeds and the Debye temperature. Cahill's model gives the conductivity of a glass, and Slack's formula a rough one for the crystal, with no scattering calculated and the anharmonicity guessed from Poisson's ratio. In our test on 51 measured crystals, with r²SCAN's elastic constants, Slack's was typically off by a factor of 2.6, either way. The ground state's own program gives the stresses. Our own scripts fit the elastic constants to them, and apply the published formulas.", "caveats": ["SCAN has no long-range dispersion forces, so any speed that rests on contacts between neutral layers, chains or molecules is unsure."]}, "notes": ["SCAN has no long-range dispersion forces, so any speed that rests on contacts between neutral layers, chains or molecules is unsure."], "structure": {"cell": {"a": 4.396, "b": 9.934, "c": 12.189, "beta": 110.67}, "sites": [["As", "4e", 0.0924, 0.3085, 0.2334], ["As", "4e", 0.373, 0.1791, 0.0152], ["S", "4e", 0.0524, 0.7116, 0.1218], ["S", "4e", 0.1658, 0.1095, 0.1534], ["S", "4e", 0.3895, 0.627, 0.9012]], "relaxed_in": "SCAN", "starting_structure": "a measured one from the Crystallography Open Database"}, "values": {"longitudinal_sound_speed_of_a_polycrystal_in_km/s": 2.94, "shear_sound_speed_of_a_polycrystal_in_km/s": 1.69, "Debye_mean_of_the_sound_speeds_in_km/s": 1.61, "highest_sound_speed_in_any_direction_in_km/s": 5.32, "lowest_sound_speed_in_any_direction_in_km/s": 0.72, "acoustic_impedance_of_a_polycrystal_in_MRayl": 9.6, "Debye_temperature_from_the_elastic_constants_in_K": 164, "least_lattice_thermal_conductivity_at_300_K_by_Cahill's_model_in_W/(m_K)": 0.4, "lattice_thermal_conductivity_at_300_K_by_Slack's_formula_in_W/(m_K)": 0.4}, "notes_on_the_results": {"notes": ["Sound, from the elastic constants by VASP's SCAN: in a polycrystal 2.94 km/s lengthwise and 1.69 in shear, from a bulk modulus of 15.7 GPa, a shear modulus of 9.4 GPa and a density of 3.28 g/cm³. Its acoustic impedance is 9.6 MRayl.", "The three waves' speeds in km/s are 2.73, 2.50 and 0.77 along a; 2.39, 1.53 and 0.72 along b; 5.16, 2.53 and 1.36 along c. Over all directions they range from 0.72 to 5.32.", "Debye temperature: 164 K, from a mean speed of 1.61 km/s, which is over the single crystal's directions and weights the slowest waves most.", "Cahill's model gives 0.40 W/(m K) at 300 K for the conductivity that its lattice would have as a glass, which is roughly the least that it could have.", "Slack's formula gives 0.41 W/(m K) at 300 K, for 20 atoms in the primitive cell and a Grüneisen parameter of 1.50, which is only guessed from Poisson's ratio, 0.25. No scattering of phonons was calculated."]}, "run_times": {"this_calculation": ["The learned potential PET-OMat, finite-difference Hessian to precondition DFT's relaxation, 9 runs (20 atoms): 10 to 16 s each on 4 vCPUs (AMD EPYC), summing to 2.2 min.", "VASP, SCAN relaxation in a fixed cell for the elastic constants, 9 runs (20 atoms, 40 k-points): from 16 min (7 steps) to 29 min (8 steps) on 16 vCPUs, summing to 3.3 h.", "Together these used 53 vCPU-hours."]}}